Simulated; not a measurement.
{"formula": "Rb2PbPuTe4", "space_group": "P2/m", "property": "effective masses", "method": {"name": "r²SCAN+rVV10 without spin–orbit coupling or phonons, as the bare bands' conductivity masses, averaged over each edge's carriers at 300 K", "program": "The DFT code and BoltzTraP2 26.3.1", "known_error": "We have no test on magnets or on bands as narrow as its electrons', whose masses depend strongly on the functional, and whose real carriers often hop as small polarons."}, "notes": ["A carrier's mass is the harmonic mean over directions.", "The distance to the next band is the least at one k-point, among the states within 0.1 eV of the edge.", "The moments are held in their order, which a real crystal may have lost at 300 K. Another order, even of nearly the same energy, can halve or double a heavy mass.", "Values are capped at 50 mₑ. A heavier mass is only rough, and the interpolation's noise can make it far too light.", "In reality an actinide's 5f bands are much changed by spin–orbit coupling and by correlation, which are left out, so the figures for any edge that is made of them are only a rough guide.", "The remaining notes are on the crystal's structure and ground state.", "A partly filled 5f shell has several states in r²SCAN, and a calculation can end in one that is up to 0.1 eV per atom above the lowest, with another gap and another ranking of the magnetic orders.", "The ground state's two gaps alone don't show whether spin–orbit coupling has inverted the bands.", "Without spin–orbit coupling, the gap in r²SCAN+rVV10 of a compound of Pb, Bi or Po can be far wider than the real one, as it is in PbTe and Bi₂Te₃.", "r²SCAN+rVV10 can choose the wrong magnetic order, or give one to a crystal that really has none."], "caution": "Some of these results are doubtful; see the notes after them.", "structure": {"cell": {"a": 8.028, "b": 4.632, "c": 8.744, "beta": 107.52}, "sites": [["Rb", "1a", 0, 0, 0], ["Rb", "1e", 0.5, 0.5, 0], ["Pb", "1f", 0, 0.5, 0.5], ["Pu", "1g", 0.5, 0, 0.5], ["Te", "2m", 0.2531, 0, 0.7047], ["Te", "2n", 0.2798, 0.5, 0.2998]], "relaxed_in": "r²SCAN+rVV10", "starting_structure": "a calculated one from the Alexandria database"}, "values": {"electron_mass_mₑ": 7.1, "electron_masses_by_direction_mₑ": {"along b": 2.7, "at 3° from [10−1]": 22, "at 2° from [101]": "over 50"}, "electron_density_of_states_mass_mₑ": 6.3, "effective_density_of_conduction_states_at_300_K_per_cm3": 4e+20, "distance_to_the_next_conduction_band_of_its_spin_eV": 0.05, "hole_mass_mₑ": 1.5, "hole_masses_by_direction_mₑ": {"at 4° from a": 0.73, "along b": 1.9, "at 4° from the normal to the ab plane": 6.4}, "hole_density_of_states_mass_mₑ": 2.0, "effective_density_of_valence_states_at_300_K_per_cm3": 7.2e+19, "distance_to_the_next_valence_band_of_its_spin_eV": 0.12}, "ground_state": {"method": "r²SCAN+rVV10", "program": "dft", "energy_above_hull_meV_per_atom": 29, "magnetic_order": "antiferromagnetic"}, "notes_on_the_results": {"notes": ["Electrons: 2.67 mₑ along b, 21.7 at 3° from [10−1] and 300 at 2° from [101], with a harmonic mean of 7.08. Their density-of-states mass, with all bands and valleys, is 6.34 mₑ. At the edge's own wavevector, the next band of its spin lies 0.10 eV higher. Among the states within 0.1 eV of the edge, that vertical distance falls to about 0.05 eV.", "HSE06 leaves no gap, so the real crystal may be a semimetal without these band edges.", "The magnetic cell is twice as large as the crystal's primitive cell. That folds the bands, so the next band can be the same one, brought from another wavevector.", "The remaining notes are on the crystal's structure and ground state.", "The ground state's moments on plutonium are the spins alone, without the orbital moments that spin–orbit coupling brings. The real moments on plutonium, and their order, may be quite different, or they may vanish."]}, "run_times": {"this_property": ["r²SCAN+rVV10 single point with band energies, 6 runs (16 atoms, 64 k-points, spin-polarised): from 13 min (bands at 28 k-points) to 25 min (bands at 257 k-points) on 16 vCPUs (Intel Xeon), summing to 1.8 h.", "BoltzTraP2, band interpolation and Boltzmann transport (16 atoms, 16 bands, 602 irreducible k-points): 20 s on 4 vCPUs (AMD EPYC).", "Together these used 29 vCPU-hours."]}}